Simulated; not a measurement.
{"formula": "Na2ZnMn2O6", "space_group": "C2/m", "property": "orbital make-up of the electronic states", "method": {"name": "r²SCAN+U (U = 1.7 eV on Mn), with Löwdin's projections of the states", "program": "our DFT code", "known_error": "In our tests on eleven compounds of Cr to Ni, VASP's U, which acts on other orbitals than our DFT code's, gave the d states 1 to 9 points more of the valence edge, in one made the lowest empty state another band's, and moved the d states' centre up by up to 0.4 eV and the anion's p down by up to 0.6 in the five where those were compared, while another choice of orbitals often changes a share by 10 to 60% of itself."}, "notes": ["Our DFT code projects the states on free atoms' orbitals, made orthogonal by Löwdin's method, and our own script averages over energy, so counts and shares are approximate.", "A shell's centre is the mean energy of the middle 80% of its filled states, over all its element's atoms, and its marks are the means around their 10% and 90% points. Its count includes its share of the bonds, so a formally empty shell has one too.", "What a shell has below the lowest energy that is counted, as in the 2s bands of N, O and F, is left out, so its count can be short.", "In our tests against measurement (in arXiv:1505.05245 and arXiv:2007.11150), r²SCAN put the d states of Zn and Cd 1.6 to 3.2 eV too high.", "Energies are from the valence-band top, and states are counted down to −12 eV, or −17 for Zn 3d. A shell may have gaps between its marks, so its centre is a mean and needn't be a level. Weight in a distant band can pull a mark far out, and the centre too.", "The U lowers the filled states of the shell that it acts on and raises the empty ones, so these figures depend on its size.", "The shares of the highest filled and the lowest empty state are means over any states that are degenerate with them. Those within 0.3 eV can differ, since a flatter band nearby can outweigh that state.", "The rest of the states lies in shells that aren't named, such as most elements' outer s, or in no orbital, as between the atoms. Most metals' empty p shells aren't projected on, so their neighbours' counts and shares take in part of that weight.", "The remaining notes are on the crystal's structure and ground state.", "In our tests on oxides, the gap in r²SCAN with a U missed measured ones by 0.5 eV on average, and was about as often too wide as too narrow.", "r²SCAN+U can choose the wrong magnetic order, or give one to a crystal that really has none."], "caution": "The crystal's structure or ground state is in some doubt; see the notes after the results.", "structure": {"cell": {"a": 5.014, "b": 8.834, "c": 5.643, "beta": 106.19}, "sites": [["Na", "4g", 0, 0.1606, 0], ["Zn", "2c", 0, 0, 0.5], ["Mn", "4h", 0, 0.3346, 0.5], ["O", "4i", 0.2935, 0, 0.3111], ["O", "8j", 0.2368, 0.1826, 0.6902]], "relaxed_in": "r²SCAN+U (U = 1.7 eV on Mn)", "starting_structure": "a calculated one from the Alexandria database"}, "values": {"filled_shells": {"Zn 3d": {"electrons_per_atom": 9.9, "centre_eV": -4.28, "lower_mark_eV": -5.3, "upper_mark_eV": -1.9}, "Mn 3d": {"electrons_per_atom": 4.8, "centre_eV": -3.91, "lower_mark_eV": -5.9, "upper_mark_eV": -1.5}, "O 2p": {"electrons_per_atom": 5.1, "centre_eV": -2.76, "lower_mark_eV": -5.2, "upper_mark_eV": -0.6}}, "shares_within_0.3_eV_of_the_valence_band_top_percent": {"O 2p": 76, "Zn 3d": 17, "Mn 3d": 6, "the rest": 2}, "shares_within_0.3_eV_of_the_conduction_band_bottom_percent": {"Mn 3d": 52, "O 2p": 39, "the rest": 9}, "shares_of_the_highest_filled_state_percent": {"O 2p": 76, "Zn 3d": 14, "Mn 3d": 8, "the rest": 2}, "shares_of_the_lowest_empty_state_percent": {"Mn 3d": 53, "O 2p": 35, "the rest": 12}, "other_spins_edge_below_the_valence_band_top_eV": 0.19, "other_spins_edge_above_the_conduction_band_bottom_eV": 0.93, "top_and_bottom_have_opposite_spins": false}, "ground_state": {"method": "r²SCAN+U", "program": "our DFT code", "energy_above_hull_meV_per_atom": 0, "magnetic_order": "ferromagnetic", "kind_of_order_is_decided_in_this_method": false}, "notes_on_the_results": {"notes": ["The remaining notes are on the crystal's structure and ground state.", "The magnetic order is undecided, since the lowest states are too close to rank with confidence.", "The gap depends on the order: in r²SCAN+U and on the same k-points, another state, with opposed spins and no net moment, has a gap that is 0.11 eV wider."]}, "run_times": {"this_property": ["Our DFT code, r²SCAN+U single point with density of states (11 atoms, 180 k-points, 1,690-point k-mesh for the density of states, spin-polarised): 43 s on 16 vCPUs (Intel Xeon)."]}}